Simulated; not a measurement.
{"formula": "ZrNi5", "space_group": "F-43m", "property": "relaxed structure and ground state", "method": {"name": "revPBE+D3", "program": "dft", "in_general": "The crystal is relaxed with density functional theory in a plane-wave PAW code, using revPBE+D3, with spin. That is revPBE, a GGA functional, with the D3(BJ) correction for dispersion forces. DFT starts from a learned potential's guess (PET-MAD or PET-OMat) where that lies near the starting structure, and from the starting structure too where the guess goes far. A few collinear magnetic orders are tried wherever a moment survives, and the relaxation keeps the starting symmetry unless such an order lowers it. All this is at 0 K, for perfectly ordered crystals, without zero-point energy, spin–orbit coupling or a Hubbard U."}, "values": {"volume_Å3_per_atom": 11.99, "density_g_per_cm3": 8.88, "formation_energy_eV_per_atom": -0.334, "band_gap_eV": 0.0, "magnetic_order": "ferromagnetic", "net_spin_moment_μB_per_formula_unit": 0.49, "largest_atomic_spin_moment_μB": 0.24}, "structure": {"cell": {"a": 6.603}, "sites": [["Zr", "4a", 0, 0, 0], ["Ni", "4c", 0.25, 0.25, 0.25], ["Ni", "16e", 0.624, 0.624, 0.624]], "relaxed_in": "revPBE+D3", "starting_structure": "a calculated one from the Materials Project", "before_relaxation": {"space_group": "F-43m", "cell": {"a": 6.648}, "sites": [["Zr", "4a", 0, 0, 0], ["Ni", "4c", 0.25, 0.25, 0.25], ["Ni", "16e", 0.6235, 0.6235, 0.6235]]}}, "notes_on_the_results": {"notes": ["Relaxed ZrNi₅: space group F-43m, 6 atoms in the primitive cell, 11.99 Å³ per atom, 8.88 g/cm³", "Neighbours: Zr has 16 Ni (12 at 2.74 and 4 at 2.86 Å). Ni1 has 12 Ni at 2.74 Å and 4 Zr at 2.86 Å. Ni2 has 9 Ni (3 at 2.32, 3 at 2.35 and 3 at 2.74 Å) and 3 Zr at 2.74 Å [icosahedron].", "Formation energy: −0.334 eV per atom, from hcp Zr (space group P6_3/mmc) and ferromagnetic fcc Ni (space group Fm-3m).", "Magnetism: undecided, since the lowest states are too close to rank with confidence. One has no moments, and the results here are for another, which is ferromagnetic, with a net moment of 0.49 μB per formula unit (μ₀M = 0.080 T). The moments within atomic spheres, whose radii are about 0.4 of each atom's shortest bond and so grow with it, are Ni1 0.24, Ni2 0.08 μB. DFT often gives a metal weak moments that the real one lacks, so these may not be real.", "This is the lowest state found from four collinear starts. On the structure relaxed from parallel spins, rougher runs with fewer k-points give the states these energies in meV per magnetic atom: parallel, 0; no moments, +2.5. With the full k-points, and relaxed only where that promised a gain, the best other state lies 4.0 meV per magnetic atom higher. The atoms that count as magnetic here are 1/5 of the Ni.", "Band gap (revPBE+D3): none, so it is a metal. The density of states at the Fermi level, averaged over about 0.1 eV, is 1.10 per eV per atom. Its spin polarisation is 25%, in favour of the minority spin."]}, "run_times": {"this_calculation": ["revPBE+D3 single point, 8 runs: from 4 s (6 atoms, 5×5×5 k-mesh, spin-polarised) to 50 s (12 atoms, 216 k-points, spin-polarised, light settings) on 4 vCPUs (Intel Xeon), summing to 2.0 min.", "revPBE+D3 relaxation, 2 runs (6 atoms, 8×8×8 k-mesh, spin-polarised): 12 s (6 steps) and 13 s (5 steps) on 4 vCPUs (Intel Xeon).", "revPBE+D3 single point with band energies (6 atoms, 11×11×11 k-mesh, bands at 108 k-points, spin-polarised): 14 s on 4 vCPUs (AMD EPYC).", "s-dftd3, D3 dispersion energies at several volumes (6 atoms): 1 s on 4 vCPUs (Intel Xeon).", "Together these used 11 vCPU-minutes."]}}